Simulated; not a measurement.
{"formula": "Mg2PtAu", "space_group": "P4/mmm", "property": "orbital make-up of the electronic states", "method": {"name": "r²SCAN, with Löwdin's projections of the states", "program": "our DFT code", "known_error": "In our tests on 61 crystals, our DFT code and VASP agreed within 0.05 eV on a centre and 1 point on a share nine times in ten, but another choice of orbitals often changes a share by 10 to 60% of itself, and typically moves a centre by 0.1 eV, or by 0.3 for an early metal's d and 0.7 for a metal's p."}, "notes": ["Our DFT code projects the states on free atoms' orbitals, made orthogonal by Löwdin's method, and our own script averages over energy, so counts and shares are approximate.", "A shell's centre is the mean energy of the middle 80% of its filled states, over all its element's atoms, and its marks are the means around their 10% and 90% points. Its count includes its share of the bonds, so a formally empty shell has one too.", "Energies are from the Fermi level, and states are counted down to −12 eV. A shell may have gaps between its marks, so its centre is a mean and needn't be a level. Weight in a distant band can pull a mark far out, and the centre too.", "Densities of states are of both spins, and are converged to about 5%, except beside narrow peaks and in dips. Those at the Fermi level are averaged over about 0.1 eV, so beside a steep edge they take in its tail.", "These states are calculated without spin–orbit coupling, which would split Au 5d and Pt 5d."], "caution": "Some of these results are doubtful; see the notes after them.", "structure": {"cell": {"a": 3.095, "c": 6.876}, "sites": [["Mg", "2g", 0, 0, 0.2371], ["Pt", "1c", 0.5, 0.5, 0], ["Au", "1d", 0.5, 0.5, 0.5]], "relaxed_in": "r²SCAN", "starting_structure": "a calculated one from the Alexandria database"}, "values": {"filled_shells": {"Pt 5d": {"electrons_per_atom": 9.4, "centre_eV": -3.44, "lower_mark_eV": -5.0, "upper_mark_eV": -2.1}, "Au 5d": {"electrons_per_atom": 9.8, "centre_eV": -5.08, "lower_mark_eV": -6.2, "upper_mark_eV": -3.7}}, "states_at_the_fermi_level_per_eV_per_atom": 0.31, "mean_states_per_eV_per_atom_in_ranges_from_the_fermi_level": {"−1.5 to 0 eV": 0.26, "−0.3 to 0 eV": 0.28, "0 to 0.3 eV": 0.3, "0 to 1.5 eV": 0.28}, "shares_at_the_fermi_level_percent": {"Pt 5d": 23, "Au 5d": 4, "the rest": 73}, "states_at_the_fermi_level_per_eV_per_atom_of_its_element": {"Pt 5d": 0.28, "Au 5d": 0.051}}, "ground_state": {"method": "r²SCAN", "program": "our DFT code", "energy_above_hull_meV_per_atom": 12, "magnetic_order": "none"}, "notes_on_the_results": {"notes": ["Within 1.5 eV of the Fermi level the density of states, per eV and atom and averaged over about 0.1 eV, is highest (0.31) at the Fermi level. Within 1.5 eV of the Fermi level it is lowest (0.24) at −0.60 eV.", "The rest of the states lies in shells that aren't named, such as most elements' outer s, or in no orbital, as between the atoms. At the Fermi level it is so large that the named shells are a poor description. Most metals' empty p shells aren't projected on, so their neighbours' counts and shares take in part of that weight.", "The remaining notes are on the crystal's structure and ground state.", "The crystal's relaxation began in space group Pmmm with 4 atoms in the primitive cell, and ended within 0.03 Å of the higher symmetry of space group P4/mmm.", "Learned potentials relaxed some other structures of this formula and put them higher, and DFT didn't calculate them, so one may still be lower."]}, "run_times": {"this_property": ["Our DFT code, r²SCAN single point with density of states (4 atoms, 660 k-points, 4,410-point k-mesh for the density of states): 30 s on 4 vCPUs (AMD EPYC)."]}}